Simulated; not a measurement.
{"formula": "RuIr6Cu", "space_group": "P4/mmm", "property": "Mössbauer parameters", "of": {"nucleus": "193Ir"}, "method": {"name": "r²SCAN", "program": "dft", "known_error": "These runs use's own PAW data, which differ from the ground state's."}, "notes": ["Spin–orbit coupling is left out, which can move the gradients at and beside Ir. In our tests it moved some heavy elements' by next to nothing, and Bi's in Bi₂Se₃ by over half."], "caution": "Some of these results are doubtful; see the notes after them.", "values": {"sites": {"Ir1": {"isomer_shift_mm_per_s": 0.53, "quadrupole_splitting_mm_per_s": -0.33, "Vzz_1e21_V_per_m2": -2.15, "asymmetry": 0, "Vzz_axis": "along c"}, "Ir2": {"isomer_shift_mm_per_s": 0.0, "quadrupole_splitting_mm_per_s": -1.14, "Vzz_1e21_V_per_m2": -7.38, "asymmetry": 0, "Vzz_axis": "along c"}, "Ir3": {"isomer_shift_mm_per_s": 0.3, "quadrupole_splitting_mm_per_s": -0.92, "Vzz_1e21_V_per_m2": -5.91, "asymmetry": 0.23, "Vzz_axis": "at right angles to c"}}, "mean_isomer_shift_mm_per_s": 0.29}, "structure": {"cell": {"a": 3.817, "c": 7.615}, "sites": [["Ru", "1a", 0, 0, 0], ["Ir", "1c", 0.5, 0.5, 0], ["Ir", "1d", 0.5, 0.5, 0.5], ["Ir", "4i", 0, 0.5, 0.2479], ["Cu", "1b", 0, 0, 0.5]], "relaxed_in": "r²SCAN", "starting_structure": "a calculated one from the Alexandria database"}, "ground_state": {"method": "r²SCAN", "program": "dft", "energy_above_hull_meV_per_atom": 70, "magnetic_order": "none"}, "notes_on_the_results": {"notes": ["The parameters are for atoms at rest. Velocities are for the γ ray of 73 keV. The splitting has the sign of eQVzz, for the ground level's tabulated quadrupole moment Q of +751 mb (Stone, IAEA, INDC(NDS)-0833, 2021). A site's number counts its element's sites in the structure's order.", "At Ir1, a coarser mesh of k-points changes the quadrupole splitting by 0.02 mm/s.", "By Löwdin's projections in the DFT code, Ir1's d orbitals hold 7.84 electrons, and dxy + dx²−y² − (dxz + dyz)/2 − dz² is +0.01, with z along the axis of Vzz; Ir2's d orbitals hold 7.95 electrons, and dxy + dx²−y² − (dxz + dyz)/2 − dz² is +0.10, with z along the axis of Vzz; Ir3's d orbitals hold 7.90 electrons, and dxy + dx²−y² − (dxz + dyz)/2 − dz² is +0.05, with z along the axis of Vzz. These counts move charge from anions to cations, so they compare only between sites with like neighbours, and to about 0.03 electron. A positive imbalance makes Vzz more positive, but uneven p orbitals, which aren't counted, often outweigh it.", "The isomer shift is against Ir metal, from the density at the nucleus by a straight line that is fitted to the measured shifts of 7 sites. So few sites make the known error itself unsure, and five of them are complex ions, which we calculated in salts of our own choice."]}, "run_times": {"this_property": ["r²SCAN single point with electric field gradients (8 atoms, 3,584 k-points): 34 s on 4 vCPUs (Intel Xeon).", "r²SCAN single point with electric field gradients on a coarser k-mesh as a check (8 atoms, 1,690 k-points): 63 s on 4 vCPUs (Intel Xeon).", "r²SCAN single point (8 atoms, 810 k-points): 43 s on 4 vCPUs (Intel Xeon).", "Together these used 9.3 vCPU-minutes."]}}